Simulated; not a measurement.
{"formula": "LaCuO2", "space_group": "R-3m", "property": "point defect", "of": {"defect": "Mg on Cu's site"}, "method": {"name": "HSE06 supercell at one k-point, with the atoms held where r²SCAN left them after a search in PBEsol, and corrected for its size", "program": "VASP 6.6.1, with our DFT code for the band gap and the permittivities, and pydefect 0.10.1 for the correction", "known_error": "Twenty donors' levels were 0.13 eV from measured ones on average, but the eight deeper than 0.1 eV were 0.3 off and the worst 1.2."}, "notes": ["Charges from +1 to −3 were calculated, in a supercell of 48 atoms whose images lie 9.8 Å apart. There, at one mean-value k-point, away from Γ, VASP relaxed 13 defect structures with PBEsol, and then, with r²SCAN, the best at each charge that the defect held. A relaxation stops, often at its first step in the second functional, once it is predicted to gain under 4 meV more in the first or 8 meV in the second, and that gain is counted. One that runs out of steps may have up to 50 meV left. The size correction (after Kumagai and Oba) uses a static permittivity of 8.3 to 14.2 by axis.", "This Mg has its usual valence at a charge of +1, so at −3 the last electrons may be trapped on the host's atoms beside it. Only the nearest neighbours are listed, so longer bonds may be left out.", "The remaining notes are on the crystal's structure and ground state.", "r²SCAN binds monovalent Cu in oxides too weakly against divalent Cu and the metal, by about 0.1 eV for each Cu atom in our test against measurement. So it makes Cu₂O unstable against CuO and Cu, though the real one is stable.", "r²SCAN puts Cu's and Ag's filled d levels too high, so such a compound's gap is typically 0.8 to 1.5 eV too narrow, and can close."], "caution": "Some of these results are doubtful; see the notes after them.", "values": {"host_band_gap_eV": 3.87, "stable_charges": null, "transition_levels": [{"charges": "+1/0", "above_valence_band_eV": 2.62, "below_conduction_band_eV": 1.25}, {"charges": "0/-1", "above_valence_band_eV": 2.91, "below_conduction_band_eV": 0.96}, {"charges": "-1/-3", "above_valence_band_eV": null, "below_conduction_band_eV": null}]}, "structure": {"cell": {"a": 3.853, "c": 16.889}, "sites": [["La", "3a", 0, 0, 0], ["Cu", "3b", 0, 0, 0.5], ["O", "6c", 0, 0, 0.3937]], "relaxed_in": "r²SCAN", "starting_structure": "a measured one from the Crystallography Open Database"}, "ground_state": {"method": "r²SCAN", "program": "our DFT code", "energy_above_hull_meV_per_atom": 19, "magnetic_order": "none"}, "notes_on_the_results": {"notes": ["VASP then ran HSE06 on five of the defect's structures and on the perfect cell, with the atoms held. Those are the states that were stable in r²SCAN or might become so, and the hybrid hasn't tested any other charge. The valence-band top is the perfect cell's highest level, moved by r²SCAN's step from its k-point to the true top, and the gap of 3.9 eV is HSE06's by our DFT code.", "The study in r²SCAN has these doubts. At a charge of −3 the last two electrons are bound hardly more deeply, if at all, than a pair that the perfect crystal holds by itself. So they may well be the host's, and that charge isn't counted. Whether a charge more negative than −1 is stable isn't known, since that turns on an energy that this method can't give. The hybrid ran only on its structures, so a level beside a charge of −3 isn't settled here either.", "As the Fermi level rises through the gap, the defect's charge seems to go from +1 to 0, then −1, then −3. (+1/0) lies 2.62 eV above the valence-band top and 1.25 eV below the conduction-band bottom. (0/−1) lies 2.91 eV above the valence-band top and 0.96 eV below the conduction-band bottom. (−1/−3) isn't settled, and came out 3.61 eV above the valence-band top and 0.25 eV below the conduction-band bottom. It takes more than one electron at once, but there the charge −2 lies 0.08 eV higher, so near that a negative U isn't shown.", "At a charge of +1, it has 2 O at 1.84 Å, where Cu had 2 O at 1.79 Å. At a charge of 0, with one unpaired electron and 54% of the atoms' spin on two Cu and one Mg, it has 2 O at 1.90 Å, where Cu had 2 O at 1.79 Å, and lies 0.7 Å off the site. At a charge of −1, it has 2 O at 1.91 Å, where Cu had 2 O at 1.79 Å, and lies 0.6 Å off the site, and 2 Cu atoms have moved 0.8 Å towards the defect's site. At a charge of −3, it has 2 O at 1.94 Å, where Cu had 2 O at 1.79 Å, and lies 0.5 Å off the site, and 3 Cu atoms have moved 0.9 to 1.0 Å towards the defect's site.", "Much of the conduction-band bottom lies on La, whose 4f levels r²SCAN misplaces, so the defect's levels are less sure than usual. That near the conduction-band bottom, and at so high a charge, (−1/−3) may not lie in the gap at all, given the error of the correction for the cell's size.", "HSE06 often makes so wide a gap too narrow, by a few tenths of an eV or, in the widest, by over 2 eV, so levels may lie further from one edge or both than is given, and one just inside the true gap may be missed."]}, "run_times": {"this_property": ["Our DFT code, r²SCAN single point (4 atoms, 196 k-points): 6 s on 4 vCPUs (AMD EPYC).", "Our DFT code, HSE06 single point with band energies (4 atoms, 196 k-points, bands at 1 k-point): 17 s on 16 vCPUs (AMD EPYC).", "Our DFT code, r²SCAN single point with band energies (4 atoms, 256 k-points, bands at 4 k-points): 6 s on 4 vCPUs (AMD EPYC).", "Our DFT code, r²SCAN DFPT Γ-point phonons, permittivity and Born charges with their ground state (4 atoms, 196 k-points, further k-points of its own for the field's response): 22 s on 4 vCPUs (AMD EPYC).", "pydefect, finite-size charge corrections, 18 runs: 2 to 3 s each on 4 vCPUs (AMD EPYC), summing to 42 s.", "Its runs, timed or not, include those on the perfect crystal, and the semilocal search for the defect's structures."]}}